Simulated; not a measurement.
{"formula": "NbCoRuZn", "space_group": "F-43m", "property": "altermagnetism and spin splitting", "method": {"name": "r²SCAN", "program": "dft", "known_error": "Its classing of a given order agreed with a second analysis for all 137 antiferromagnets in our tests, so it is as sure as the calculated order and structure."}, "notes": ["The remaining notes are on the crystal's structure and ground state.", "r²SCAN puts the magnetic metals Cr, Fe and Co too low in energy beside many of their compounds, so one that has been made can seem unstable, most of all where that element is among its competing phases.", "r²SCAN can give a metal moments that are too large, or that the real one lacks, and can choose the wrong order."], "structure": {"cell": {"a": 6.033}, "sites": [["Nb", "4a", 0, 0, 0], ["Co", "4c", 0.25, 0.25, 0.25], ["Ru", "4d", 0.75, 0.75, 0.75], ["Zn", "4b", 0.5, 0.5, 0.5]], "relaxed_in": "r²SCAN", "starting_structure": "a calculated one from the Open Quantum Materials Database"}, "values": {"is_altermagnet": false, "largest_spin_moment_within_a_sphere_μB": 0.95}, "ground_state": {"method": "r²SCAN", "program": "dft", "energy_above_hull_meV_per_atom": 25, "magnetic_order": "antiferromagnetic"}, "notes_on_the_results": {"notes": ["In the calculated order, spins are opposed in 2/3 of the Co–Co pairs at 4.27 Å and in none at 6.03 Å. The real crystal's pattern can be another.", "It isn't an altermagnet, since a translation takes one spin's atoms to the other's, which makes the two spins' bands the same at every k-point. None of the orders that were searched is one."]}}